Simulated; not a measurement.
{"formula": "La2NiScO6", "space_group": "P2_1/c", "property": "surface energy and band edges", "of": {"face": "(0 1 0)", "termination": "O, with O at 0.10 Å and La2NiScO2 at 1.26 Å beneath it as cut"}, "method": {"name": "r²SCAN+U (U = 2.4 eV on Ni) on a slab, with HSE06 for the band edges that are marked so", "program": "dft", "known_error": "Magnets with a gap are untested, and on ten faces of other crystals ionisation energies were on average 0.8 eV too low in r²SCAN and 0.4 eV off in HSE06, and up to 1.7 and 1.1 too low. No slab in those tests had a U."}, "notes": ["The slab was started in the crystal's magnetic order, and no other was tried at the face.", "The moments are sizes, for each element's outermost atoms, however deep those lie. Each is within a sphere whose radius is about 0.4 of its atom's shortest bond, so a change in that bond at the face changes the value by that alone.", "The cut breaks 17.7 La–O (2.56 to 3.01 Å), 4.4 Ni–O (1.90 Å) and 4.4 Sc–O (2.08 Å) bonds per nm², for the two new faces together.", "In the slab's middle, the orbitals that have a U started from the crystal's own filling. Near its faces they went on from a thinner slab's, which had started from that too. The free atoms were slightly shaken. The outer ions' other fillings weren't searched, and one may lie lower.", "The slab is bare and stoichiometric. A learned potential (PET-OMat) chose its cut and starting positions, from which r²SCAN+U relaxed it, with its middle held. A reconstruction may have been missed.", "The remaining notes are on the crystal's structure and ground state.", "In our tests on oxides, the gap in r²SCAN with a U missed measured ones by 0.5 eV on average, and was about as often too wide as too narrow.", "r²SCAN+U can choose the wrong magnetic order, or give one to a crystal that really has none."], "caution": "Some of these results are doubtful; see the notes after them.", "structure": {"cell": {"a": 5.514, "b": 5.485, "c": 9.755, "beta": 123.05}, "sites": [["La", "4e", 0.2382, 0.0279, 0.7465], ["Ni", "2a", 0, 0, 0], ["Sc", "2d", 0.5, 0, 0.5], ["O", "4e", 0.1654, 0.2297, 0.4575], ["O", "4e", 0.2211, 0.7109, 0.4549], ["O", "4e", 0.3354, 0.0136, 0.2533]], "relaxed_in": "r²SCAN+U (U = 2.4 eV on Ni)", "starting_structure": "a calculated one from the Alexandria database", "slab": {"atoms": 120, "thickness_A": 16.5, "surface_cell": {"a": 5.51, "b": 16.36, "gamma": 91.4}}}, "values": {"surface_energy_J_per_m2": 1.29, "ionisation_energy_eV": 5.82, "electron_affinity_eV": 4.91, "ionisation_energy_hse06_eV": 6.6, "electron_affinity_hse06_eV": 4.2, "gap_at_face_eV": 0.9, "tensile_surface_stress_averaged_over_directions_N_per_m": 2.6, "outer_atoms_move_out_from_slab_middle_A": {"O": -0.31}, "moment_within_spheres_of_topmost_atoms_μB": {"Ni": 1.03}, "their_moment_within_spheres_in_the_crystal_μB": {"Ni": 0.98}}, "ground_state": {"method": "r²SCAN+U", "program": "dft", "energy_above_hull_meV_per_atom": 39, "magnetic_order": "antiferromagnetic"}, "notes_on_the_results": {"notes": ["Those differ slightly, which adds to the error of any difference between the runs, and can by itself fail a check.", "In HSE06 the crystal and the slab may have their open shells in different states, so its band edges are less sure."]}, "run_times": {"this_property": ["The learned potential PET-OMat, first guess at the structure, which DFT may not use (40 atoms): 11 s on 4 vCPUs (AMD EPYC).", "The learned potential PET-OMat, screening and relaxations of candidate slabs, 5 runs: from 96 s (at most 96 atoms, 1 face) to 9.9 min (at most 200 atoms, 11 faces) on 16 vCPUs (AMD EPYC), summing to 20 min.", "r²SCAN+U relaxation in a fixed cell, 8 runs (spin-polarised): from 3.4 min (80 atoms, 8 k-points, cell with vacuum, 7 steps) to 23 min (160 atoms, 3 k-points, cell with vacuum, 8 steps) on 16 vCPUs, summing to 80 min.", "r²SCAN+U relaxation in a fixed cell (240 atoms, 3 k-points, spin-polarised, cell with vacuum, 6 steps): 11 min on 32 vCPUs (Intel Xeon).", "r²SCAN+U single point, 12 runs (spin-polarised): from 65 s (80 atoms, 3 k-points, cell with vacuum) to 12 min (160 atoms, 8 k-points, cell with vacuum) on 16 vCPUs, summing to 49 min.", "r²SCAN+U single point, 2 runs (spin-polarised, cell with vacuum): 23 min (80 atoms, 100 k-points) and 33 min (240 atoms, 8 k-points) on 32 vCPUs (Intel Xeon).", "r²SCAN+U single point with band energies (240 atoms, 8 k-points, bands at 11 k-points, spin-polarised, cell with vacuum): 28 min on 32 vCPUs (Intel Xeon).", "r²SCAN+U single point with band energies, 4 runs (spin-polarised): from 36 s (40 atoms, 18 k-points, bands at 1 k-point) to 16 min (120 atoms, 12 k-points, bands at 22 k-points, cell with vacuum) on 16 vCPUs (Intel Xeon), summing to 33 min.", "r²SCAN+U single point (80 atoms, 36 k-points, spin-polarised, cell with vacuum): 2.3 h on 32 vCPUs (Intel Xeon).", "HSE06 single point with band energies (40 atoms, 18 k-points, bands at 5 k-points, spin-polarised): 1.9 min on 32 vCPUs (Intel Xeon).", "HSE06 single point, 2 runs (80 atoms, 3 k-points, spin-polarised, cell with vacuum): 2.5 to 3.2 h each on 32 vCPUs (Intel Xeon).", "Together these used 355 vCPU-hours.", "These runs were for 4 cuts of its faces together."]}}